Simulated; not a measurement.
{"formula": "IrSbS", "space_group": "P2_1/c", "property": "band gap under pressure", "method": {"name": "r²SCAN, from cells of slightly less and more volume with the shape and atoms relaxed, at 0 K", "program": "dft", "known_error": "In our tests of r²SCAN on nine mostly stiff crystals without moments, the gap's dE/d ln V was on average 1.0 eV from the measured one and its dE/dP 7 meV per GPa, though a soft crystal's error per GPa can be many times that."}, "notes": ["The slopes leave out spin–orbit coupling, which can change them."], "caution": "The crystal's structure or ground state is in some doubt; see the notes after the results.", "values": {"gap_slope_with_pressure_meV_per_GPa": 19.5, "gap_slope_with_log_volume_eV": -2.87, "least_direct_gap_slope_with_log_volume_eV": -2.7, "hydrostatic_bulk_modulus_GPa": 147}, "structure": {"cell": {"a": 6.26, "b": 6.072, "c": 6.267, "beta": 103.6}, "sites": [["Ir", "4e", 0.234, 0.0116, 0.2424], ["Sb", "4e", 0.3511, 0.6238, 0.1456], ["S", "4e", 0.1424, 0.1233, 0.8525]], "relaxed_in": "r²SCAN", "starting_structure": "a calculated one from the Alexandria database"}, "ground_state": {"method": "r²SCAN", "program": "dft", "energy_above_hull_meV_per_atom": 25, "band_gap_eV": 0.84, "band_gap_with_spin_orbit_eV": 0.84, "magnetic_order": "none"}, "notes_on_the_results": {"notes": ["With 2% less and more volume (steps of 0.02 in ln V), and the shape and atoms relaxed, the pressure changes by +3.09 and −2.80 GPa, which is a bulk modulus of 147 GPa. Each 1% of volume changes a by 0.35%, b by 0.29% and c by 0.37%, and the angles too.", "The r²SCAN gap changes by +59 meV when squeezed and by −56 meV when stretched, so dE/d ln V is −2.87 eV and dE/dP is 19.5 meV per GPa.", "The least direct gap changes by +55 meV when squeezed and by −53 meV when stretched, so its dE/d ln V is −2.70 eV and its dE/dP is 18.3 meV per GPa.", "The remaining notes are on the crystal's structure and ground state.", "The crystal lies 25 meV per atom above another structure of this formula, one from the Materials Project in space group P2_13.", "Without spin–orbit coupling, a narrow gap in r²SCAN of a compound of Sb, Te, Hg or Tl can be too wide as well as too narrow."]}, "run_times": {"this_property": ["r²SCAN relaxation in a fixed cell, 7 runs (12 atoms, 150 k-points): from 10 s (3 steps) to 27 s (4 steps) on 16 vCPUs, summing to 2.3 min.", "r²SCAN single point with band energies, 3 runs (12 atoms, 96 k-points, bands at 69 k-points): 8 to 11 s each on 16 vCPUs (Intel Xeon), summing to 29 s.", "Together these used 45 vCPU-minutes."]}}